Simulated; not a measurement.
{"formula": "InBF4", "space_group": "Pmn2_1", "property": "large polarons", "method": {"name": "r²SCAN, by Fröhlich's model and Feynman's solution of it, from the band masses, the Born charges and the vibrations at Γ", "program": "dft", "known_error": "In our tests on six simple semiconductors and halides, the electrons' coupling lay within 20% of the value that follows from measurements in five (listed by Devreese, arXiv:cond-mat/0004497) and was half of it in CuCl (whose measured phonon we took from memory), and holes, edges of d or f bands and compounds of Pb, Bi or Po weren't tested."}, "notes": ["Spin–orbit coupling is left out. Where an edge is made of the levels of In, other than s levels, it can change that carrier's mass severalfold, and the other values change with the mass.", "Masses are in electron masses, at the polar phonons' energy from each band edge, and α is the Fröhlich coupling. The model leaves out short-range forces, which can trap a carrier whatever its α.", "Here k is in the reciprocal vectors of the cell that is given.", "The remaining notes are on the crystal's structure and ground state.", "The gap of a halide in r²SCAN is typically 25 to 35% too narrow, by our tests."], "caution": "Some of these results are doubtful; see the notes after them.", "structure": {"cell": {"a": 7.422, "b": 4.93, "c": 5.549}, "sites": [["In", "2a", 0, 0.2851, 0], ["B", "2a", 0, 0.7568, 0.5025], ["F", "2a", 0, 0.4744, 0.5361], ["F", "2a", 0, 0.8783, 0.7328], ["F", "4b", 0.1533, 0.8361, 0.3737]], "relaxed_in": "r²SCAN", "starting_structure": "a calculated one from the Alexandria database"}, "values": {"electron_frohlich_coupling": null, "electron_polaron_binding_meV": null, "electron_polaron_mass_m_e": null, "hole_frohlich_coupling": null, "hole_polaron_binding_meV": null, "hole_polaron_mass_m_e": null, "mean_longitudinal_polar_phonon_meV": null}, "ground_state": {"method": "r²SCAN", "program": "dft", "energy_above_hull_meV_per_atom": 16, "magnetic_order": "none"}, "notes_on_the_results": {"notes": ["A vibration at Γ is too near zero to tell whether the crystal would distort. It lies at 25i cm⁻¹, and its kinetic energy is 99% F.", "ε∞ is 2.36. What follows is for the undistorted crystal, and leaves out any vibration that stays imaginary with the long wave's own field. By the others, 1/ε∞ − 1/ε₀, as a mean over directions, is 0.346. The longitudinal polar modes that screen most lie between 11 and 137 meV. One mean stands for them only roughly. Of all this, only ε∞ counts as a value.", "Electrons, at a point near k = (0.41, 0.5, 0): the conductivity mass is 0.89, and α uses ⟨√m⟩² = 0.91. Summed over the polar modes, α is 8.59, and with a mean phonon of 24 meV the length √(ħ/2mω) is 13.1 Å. The polaron is bound by 261 meV, and its mass is 47. The polaron's binding and mass are unsure, since so strongly coupled a carrier may well trap itself and hop, which a large polaron's model doesn't describe. Another valley at the zone-boundary point k = (0.5, 0, 0.5), 0.05 eV further from the gap, is left out. None of these numbers for the electrons counts as a value, since the crystal may distort.", "Holes, at the zone-boundary point k = (0.5, 0, 0.5): the conductivity mass is 2.6, and α uses ⟨√m⟩² = 3.0, over 2 bands. Summed over the polar modes, α is 15.47, and with a mean phonon of 24 meV the length √(ħ/2mω) is 7.3 Å. The polaron is bound by 675 meV, and its mass is 24000. With the band's anisotropy, the coupling is taken to add to the polaron's mass as α = 26.63 would in a round band. The bands' mixing, which is left out, would make the polaron heavier. By direction and band, the masses run from about 0.66 to 52 or more, so one mass stands for them only roughly. The polaron's binding and mass are unsure, since so strongly coupled a carrier may well trap itself and hop, which a large polaron's model doesn't describe. None of these numbers for the holes counts as a value, since the crystal may distort.", "The remaining notes are on the crystal's structure and ground state.", "The crystal's relaxation moved far from the starting structure.", "The crystal lies 16 meV per atom above another structure of this formula, a measured one (COD 1511123) in space group Pnma."]}, "run_times": {"this_property": ["r²SCAN DFPT Γ-point phonons, permittivity and Born charges with their ground state (12 atoms, 54 k-points, further k-points of its own for the field's response): 35 s on 16 vCPUs (Intel Xeon).", "r²SCAN single point with band energies (12 atoms, 54 k-points, bands at 99 k-points): 14 s on 16 vCPUs (Intel Xeon).", "r²SCAN single point with band energies, 7 runs (12 atoms, 54 k-points): from 10 s (bands at 1 k-point) to 19 s (bands at 56 k-points) on 4 vCPUs (Intel Xeon), summing to 1.7 min.", "Together these used 20 vCPU-minutes."]}}